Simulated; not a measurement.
{"formula": "SnMoF6", "space_group": "C2/m", "property": "lattice thermal conductivity", "of": {"temperature_K": 300}, "method": {"name": "harmonic phonons by finite displacements in r²SCAN+U", "program": "Our DFT code for the forces and phonopy 4.13 for the interpolation, with our own scripts for the force constants and sums", "known_error": "In our tests of r²SCAN, 11 of 136 crystals with a measured structure had an imaginary mode, and in 7 crystals whose lowest mode was at 20i to 73i cm⁻¹, VASP's lay within 9 cm⁻¹ of it."}, "notes": ["Wavevectors q are in the reciprocal axes of the conventional cell.", "The values leave out spin–orbit coupling.", "The remaining notes are on the crystal's structure and ground state.", "The gap in r²SCAN+U may be too narrow, but a U on Mo or W can also open a gap in a crystal that is really a metal.", "r²SCAN+U can choose the wrong magnetic order, or give one to a crystal that really has none.", "With a U, an order of the d orbitals can distort a crystal far more than it really does."], "caution": "Some of these results are doubtful; see the notes after them.", "values": {"conductivity_W_per_m_K": null}, "structure": {"cell": {"a": 10.063, "b": 6.146, "c": 5.895, "beta": 124.87}, "sites": [["Sn", "2a", 0, 0, 0], ["Mo", "2d", 0, 0.5, 0.5], ["F", "4i", 0.2717, 0, 0.1553], ["F", "8j", 0.0593, 0.2761, 0.3397]], "relaxed_in": "r²SCAN+U (U = 2.7 eV on Mo)", "starting_structure": "a calculated one, made by putting other elements into a structure from the Materials Project or the Crystallography Open Database and relaxing it with the learned potential PET-OMat"}, "ground_state": {"method": "r²SCAN+U", "program": "our DFT code", "energy_above_hull_meV_per_atom": 144, "magnetic_order": "ferromagnetic", "kind_of_order_is_decided_in_this_method": false}, "notes_on_the_results": {"notes": ["No conductivity was calculated, since the Boltzmann equation needs every phonon to be real.", "There are imaginary modes at 6 of the 6 wavevectors that were calculated. The lowest calculated mode is 83i cm⁻¹ at q = (1/2, 1/2, 1/2). It has 71% of its kinetic energy on F and 28% on Mo. F moves furthest. So the crystal would distort at 0 K, unless zero-point motion prevents it. Heat can make such a structure stable, which harmonic phonons can't show.", "Its d or f orbitals are ordered, and how its modes split depends on which of their states the search found.", "The remaining notes are on the crystal's structure and ground state.", "The crystal's relaxation moved far from the starting structure.", "The crystal's relaxation began in space group Fm-3m with 8 atoms in the primitive cell, and didn't keep that symmetry.", "The magnetic order is undecided, since the lowest states are too close to rank with confidence.", "The gap depends on the order: in r²SCAN+U and on the same k-points, another state, with opposed spins and no net moment, has a gap that is 0.13 eV wider."]}, "run_times": {"this_property": ["Our DFT code, r²SCAN+U single point (8 atoms, 192 k-points, spin-polarised): 33 s on 4 vCPUs (AMD EPYC).", "Our DFT code, r²SCAN+U single point, 68 runs (spin-polarised): from 18 s (8 atoms, 192 k-points) to 47 s (16 atoms, 96 k-points) on 16 vCPUs, summing to 37 min.", "Our DFT code, PBEsol+U single point, 4 runs (8 atoms, spin-polarised): from 6 s (36 k-points, light settings) to 12 s (4×4×4 k-mesh) on 4 vCPUs (AMD EPYC), summing to 36 s.", "Our DFT code, PBEsol+U search for the lowest filling of the orbitals, 2 runs (8 atoms, 16 k-points, spin-polarised, light settings): 4 to 26 s each on 4 vCPUs (AMD EPYC).", "Our DFT code, PBEsol+U relaxation (8 atoms, 4×4×4 k-mesh, spin-polarised, 13 steps): 40 s on 4 vCPUs (AMD EPYC).", "Our DFT code, PBEsol+U relaxation (8 atoms, 252 k-points, spin-polarised, 2 steps): 7 s on 16 vCPUs (AMD EPYC).", "Our DFT code, PBEsol+U single point with band energies (8 atoms, 252 k-points, bands at 135 k-points, spin-polarised): 11 s on 16 vCPUs (AMD EPYC).", "Our DFT code, PBEsol+U single point with band energies, 2 runs (8 atoms, 252 k-points, spin-polarised): 17 s (bands at 15 k-points) and 27 s (bands at 41 k-points) on 4 vCPUs (AMD EPYC).", "Our DFT code, PBEsol+U DFPT permittivity and Born charges with their ground state (8 atoms, 105 k-points, further k-points of its own for the field's response, spin-polarised): 68 s on 16 vCPUs (AMD EPYC).", "phonopy, phonon spectrum and thermal properties from given force constants (8 atoms): 3 s on 4 vCPUs (AMD EPYC).", "phonopy, phonon density of states from given force constants (8 atoms): 2 s on 4 vCPUs (AMD EPYC).", "Together these used 10 vCPU-hours."]}}